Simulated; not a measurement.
{"formula": "Sr2Ge3O8", "space_group": "C2/m", "property": "surface energy and band edges", "of": {"face": "(3 1 -1)", "termination": "O, with O at 0.19 Å and Ge at 0.48 Å beneath it as cut"}, "method": {"name": "r²SCAN on a slab, with HSE06 for the band edges that are marked so", "program": "dft", "known_error": "In our tests on ten faces, ionisation energies were on average 0.4 eV off in HSE06 and 0.8 in r²SCAN, and up to 1.1 and 1.7 too low (MgO), and seven faces' affinities 0.3 and 0.4 eV off on average, and up to 0.9 and 1.2; the surface energy is untested."}, "notes": ["The cut breaks 7.4 Ge–O (1.89 to 2.08 Å) and 7.4 Sr–O (2.40 to 2.65 Å) bonds per nm², for the two new faces together.", "The slab is bare and stoichiometric. A learned potential (PET-OMat) chose its cut and starting positions, from which r²SCAN relaxed it, with its middle held. A reconstruction may have been missed.", "The remaining notes are on the crystal's structure and ground state.", "The gap in r²SCAN is typically 20 to 30% too narrow, by our tests."], "caution": "Some of these results are doubtful; see the notes after them.", "values": {"surface_energy_J_per_m2": 0.61, "ionisation_energy_eV": 6.49, "electron_affinity_eV": 2.98, "ionisation_energy_hse06_eV": 7.32, "electron_affinity_hse06_eV": 2.65, "gap_at_face_eV": 3.51, "tensile_surface_stress_averaged_over_directions_N_per_m": 0.7, "outer_atoms_move_out_from_slab_middle_A": {"O": -0.04}}, "structure": {"cell": {"a": 11.768, "b": 5.973, "c": 4.969, "beta": 109.83}, "sites": [["Sr", "4i", 0.2778, 0, 0.8312], ["Ge", "2a", 0, 0, 0], ["Ge", "4h", 0, 0.2639, 0.5], ["O", "4i", 0.0936, 0, 0.3969], ["O", "4i", 0.3983, 0, 0.5256], ["O", "8j", 0.0904, 0.218, 0.8828]], "relaxed_in": "r²SCAN", "starting_structure": "a calculated one from the Alexandria database", "slab": {"atoms": 78, "thickness_A": 18.3, "surface_cell": {"a": 6.96, "b": 7.77, "gamma": 86.8}}}, "ground_state": {"method": "r²SCAN", "program": "dft", "energy_above_hull_meV_per_atom": 51, "magnetic_order": "none"}, "notes_on_the_results": {"notes": ["The surface stress isn't converged with thickness: a thinner slab gives 1.2 N/m."]}, "run_times": {"this_property": ["The learned potential PET-OMat, first guess at the structure, which DFT may not use (13 atoms): 12 s on 4 vCPUs (AMD EPYC).", "The learned potential PET-OMat, screening and relaxations of candidate slabs, 3 runs (at most 128 atoms): from 62 s (1 face) to 7.8 min (16 faces) on 16 vCPUs, summing to 10 min.", "r²SCAN relaxation in a fixed cell, 6 runs (cell with vacuum): from 12 s (26 atoms, 12 k-points, 6 steps) to 40 s (78 atoms, 9 k-points, 6 steps) on 16 vCPUs (AMD EPYC), summing to 2.4 min.", "r²SCAN single point, 6 runs (cell with vacuum): from 11 s (26 atoms, 20 k-points) to 23 s (78 atoms, 9 k-points) on 16 vCPUs (AMD EPYC), summing to 95 s.", "r²SCAN single point, 6 runs: from 9 s (13 atoms, 72 k-points) to 32 s (26 atoms, 20 k-points, cell with vacuum) on 4 vCPUs (AMD EPYC), summing to 1.8 min.", "r²SCAN single point with band energies, 3 runs (cell with vacuum): from 29 s (39 atoms, 20 k-points, bands at 28 k-points) to 1.8 min (78 atoms, 9 k-points, bands at 20 k-points) on 16 vCPUs (AMD EPYC), summing to 2.8 min.", "r²SCAN single point with band energies, 2 runs (13 atoms, bands at 1 k-point): 7 s (32 k-points) and 7 s (48 k-points) on 4 vCPUs (AMD EPYC).", "HSE06 single point with band energies (13 atoms, 32 k-points, bands at 2 k-points): 26 s on 16 vCPUs (AMD EPYC).", "HSE06 single point, 3 runs (cell with vacuum): from 1.7 min (26 atoms, 9 k-points) to 15 min (52 atoms, 4 k-points) on 16 vCPUs (AMD EPYC), summing to 19 min.", "Together these used 9.8 vCPU-hours.", "These runs were for 3 cuts of its faces together."]}}